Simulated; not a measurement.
{"series": "Crystals of In2 with 4 ligands bound by 1 C, 2 ligands bound by 1 N to 2 metal atoms", "what_changes": "the ligands, or the crystal's form", "about": "These values are gathered from the members' own records, and the series may have further members that aren't given here. A pair of members is compared in the methods that have both. The methods disagree on it if two put it in opposite orders, each by more than any stated margin, and it's otherwise too close to tell if one is within that margin. Signs are counted likewise. A percentage is null where the mean size is within the margin. Agreement between methods doesn't show that they're right.", "quantities": [{"quantity": "the static energy of sublimation, in kJ/mol", "methods_and_checks": ["Plane-wave PAW DFT in VASP 6.6.1, at 520 eV, without spin–orbit coupling. rev-vdW-DF2 relaxed the crystal, with its cell and in its starting symmetry unless a mode at Γ proved clearly unstable, and the free molecule. r²SCAN-D4, r²SCAN+rVV10 and, in all but the dearest crystals, PBE0-D4 are single points on those structures. The compound is taken to stay this crystal and to evaporate whole: melting, other crystal forms, the loss of a ligand and decomposition weren't calculated, so a value doesn't show that it can be sublimed. In a check against measurements, rev-vdW-DF2 met our marks for enthalpies and temperatures, but missed our mark for changes between like compounds. They're mostly halides, carbonyls, cyclopentadienyls and β-diketonates, with no amide or alkoxide. Some vibrations, single points and gases' shapes were redone after its first scores. On 69 measured crystals the enthalpy's mean error was 13% in rev-vdW-DF2, 13% in r²SCAN-D4, 19% in r²SCAN+rVV10 and 11% in PBE0-D4, with biases of +8%, +3%, +17% and +3%. Part of that is the measurements', as two of one compound differ by 13% on average, in the 39 that have several. In rev-vdW-DF2 the change between 92 like pairs was off by 14 kJ/mol (81% of its mean size), with the right sign in 40 of the 53 changes of 10 kJ/mol or more. On 29, the kelvins at which a measured pressure is reached were off by 8%, 12%, 8% and 12%, in that order of methods, and the pressures by a mean 1.0, 1.6, 1.0 and 1.7 powers of ten. For the 16 metal-organics, hypothetical packings included, log10 of the calculated pressure over the measured one averaged +1.2, +1.9, +0.1 and +2.4, and 9 M(acac)3's entropies of sublimation were 12 to 20% too high, which r²SCAN+rVV10's high enthalpies offset. Hypothetical packings were off by 24% in 25 enthalpies and 15% in 6 temperatures, in rev-vdW-DF2. The worst temperature, ZrBr4's, was off by -44%."], "members": [{"member": "In2(C2H7N2)2(Me)4 (C2H7N2 is CN(C)[NH-]; Me is [CH3-]) in P-1, hypothetical, packed as its analogue in COD 2204129", "note": "In is larger than Ga, and has few and small ligands here, so the real compound may well form bridges, and be far less volatile.", "rev-vdW-DF2": 102.5, "r²SCAN-D4": 97.9, "r²SCAN+rVV10": 110.3, "PBE0-D4": 93.8}, {"member": "In2(C5H10N)2(Me)4 (C5H10N is [NH-]C1CCCC1; Me is [CH3-]) in P4_12_12, hypothetical, packed as its analogue in COD 2010530", "note": "In is larger than Al, and has few and small ligands here, so the real compound may well form bridges, and be far less volatile.", "rev-vdW-DF2": 127.3, "r²SCAN-D4": 117.2, "r²SCAN+rVV10": 133.9, "PBE0-D4": 114.7}], "agreement": {"margin": 2.0, "all methods": {"on_each_member's_sign": {"agree": 2, "disagree": 0}, "on_each_pair's_order": {"agree": 1, "disagree": 0}}, "r²SCAN-D4 against rev-vdW-DF2": {"on_each_member's_sign": {"agree": 2, "disagree": 0}, "on_each_pair's_order": {"agree": 1, "disagree": 0}, "mean_difference": -7.35, "mean_absolute_difference_as_percent_of_the_mean_size": 6.4, "mean_absolute_difference_in_changes_between_members_as_percent_of_their_mean_size": 22.2}, "r²SCAN+rVV10 against rev-vdW-DF2": {"on_each_member's_sign": {"agree": 2, "disagree": 0}, "on_each_pair's_order": {"agree": 1, "disagree": 0}, "mean_difference": 7.2, "mean_absolute_difference_as_percent_of_the_mean_size": 6.3, "mean_absolute_difference_in_changes_between_members_as_percent_of_their_mean_size": 4.8}, "PBE0-D4 against rev-vdW-DF2": {"on_each_member's_sign": {"agree": 2, "disagree": 0}, "on_each_pair's_order": {"agree": 1, "disagree": 0}, "mean_difference": -10.6, "mean_absolute_difference_as_percent_of_the_mean_size": 9.3, "mean_absolute_difference_in_changes_between_members_as_percent_of_their_mean_size": 15.7}}}, {"quantity": "the temperature at which the crystal's vapour pressure is 133 Pa, in K", "methods_and_checks": ["Plane-wave PAW DFT in VASP 6.6.1, at 520 eV, without spin–orbit coupling. rev-vdW-DF2 relaxed the crystal, with its cell and in its starting symmetry unless a mode at Γ proved clearly unstable, and the free molecule. r²SCAN-D4, r²SCAN+rVV10 and, in all but the dearest crystals, PBE0-D4 are single points on those structures. The compound is taken to stay this crystal and to evaporate whole: melting, other crystal forms, the loss of a ligand and decomposition weren't calculated, so a value doesn't show that it can be sublimed. Every method shares rev-vdW-DF2's harmonic vibrations. The crystal has no thermal expansion or disorder, which overstates the entropy of sublimation and the pressure. The gas is ideal, with one conformer and any mirror image. Above its melting point the real pressure is the liquid's, which is lower. In a check against measurements, rev-vdW-DF2 met our marks for enthalpies and temperatures, but missed our mark for changes between like compounds. They're mostly halides, carbonyls, cyclopentadienyls and β-diketonates, with no amide or alkoxide. Some vibrations, single points and gases' shapes were redone after its first scores. On 69 measured crystals the enthalpy's mean error was 13% in rev-vdW-DF2, 13% in r²SCAN-D4, 19% in r²SCAN+rVV10 and 11% in PBE0-D4, with biases of +8%, +3%, +17% and +3%. Part of that is the measurements', as two of one compound differ by 13% on average, in the 39 that have several. In rev-vdW-DF2 the change between 92 like pairs was off by 14 kJ/mol (81% of its mean size), with the right sign in 40 of the 53 changes of 10 kJ/mol or more. On 29, the kelvins at which a measured pressure is reached were off by 8%, 12%, 8% and 12%, in that order of methods, and the pressures by a mean 1.0, 1.6, 1.0 and 1.7 powers of ten. For the 16 metal-organics, hypothetical packings included, log10 of the calculated pressure over the measured one averaged +1.2, +1.9, +0.1 and +2.4, and 9 M(acac)3's entropies of sublimation were 12 to 20% too high, which r²SCAN+rVV10's high enthalpies offset. Hypothetical packings were off by 24% in 25 enthalpies and 15% in 6 temperatures, in rev-vdW-DF2. The worst temperature, ZrBr4's, was off by -44%."], "members": [{"member": "In2(C2H7N2)2(Me)4 (C2H7N2 is CN(C)[NH-]; Me is [CH3-]) in P-1, hypothetical, packed as its analogue in COD 2204129", "note": "In is larger than Ga, and has few and small ligands here, so the real compound may well form bridges, and be far less volatile.", "rev-vdW-DF2": 333.0, "r²SCAN-D4": 317.0, "r²SCAN+rVV10": 360.0, "PBE0-D4": 303.0}, {"member": "In2(C5H10N)2(Me)4 (C5H10N is [NH-]C1CCCC1; Me is [CH3-]) in P4_12_12, hypothetical, packed as its analogue in COD 2010530", "note": "In is larger than Al, and has few and small ligands here, so the real compound may well form bridges, and be far less volatile.", "rev-vdW-DF2": 375.0, "r²SCAN-D4": 344.0, "r²SCAN+rVV10": 396.0, "PBE0-D4": 336.0}], "agreement": {"margin": 5.0, "all methods": {"on_each_member's_sign": {"agree": 2, "disagree": 0}, "on_each_pair's_order": {"agree": 1, "disagree": 0}}, "r²SCAN-D4 against rev-vdW-DF2": {"on_each_member's_sign": {"agree": 2, "disagree": 0}, "on_each_pair's_order": {"agree": 1, "disagree": 0}, "mean_difference": -23.5, "mean_absolute_difference_as_percent_of_the_mean_size": 6.6, "mean_absolute_difference_in_changes_between_members_as_percent_of_their_mean_size": 35.7}, "r²SCAN+rVV10 against rev-vdW-DF2": {"on_each_member's_sign": {"agree": 2, "disagree": 0}, "on_each_pair's_order": {"agree": 1, "disagree": 0}, "mean_difference": 24.0, "mean_absolute_difference_as_percent_of_the_mean_size": 6.8, "mean_absolute_difference_in_changes_between_members_as_percent_of_their_mean_size": 14.3}, "PBE0-D4 against rev-vdW-DF2": {"on_each_member's_sign": {"agree": 2, "disagree": 0}, "on_each_pair's_order": {"agree": 1, "disagree": 0}, "mean_difference": -34.5, "mean_absolute_difference_as_percent_of_the_mean_size": 9.7, "mean_absolute_difference_in_changes_between_members_as_percent_of_their_mean_size": 21.4}}}]}